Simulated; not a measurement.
{"formula": "CdReO4F", "space_group": "C2/m", "property": "band gap", "method": {"name": "HSE06, without phonons or spin–orbit coupling, but for the values that name the coupling", "program": "dft"}, "notes": ["HSE06's band edges were sought on its k-mesh, at points where the ground state's bands lie at or near their edges, and where its own levels pointed to a narrower gap. So a place that symmetry doesn't fix is usually taken from those bands, and is only rough.", "The change that spin–orbit coupling makes to the gap is from HSE06 made self-consistent with it.", "Coordinates of k are in the reciprocal axes of the conventional cell."], "structure": {"cell": {"a": 8.977, "b": 7.446, "c": 7.389, "beta": 109.11}, "sites": [["Cd", "4i", 0.1815, 0, 0.156], ["Re", "4i", 0.3552, 0, 0.7245], ["O", "4i", 0.2332, 0, 0.4891], ["O", "4i", 0.4508, 0, 0.2704], ["O", "8j", 0.173, 0.3096, 0.1573], ["F", "4i", 0.0632, 0, 0.8494]], "relaxed_in": "r²SCAN", "starting_structure": "a calculated one from the Alexandria database"}, "values": {"band_gap_eV": 5.31, "gap_type": "indirect, but nearly direct", "valence_top_at": "Γ", "conduction_bottom_at": "near k = (0.47, 0, −0.1)", "least_direct_gap_eV": 5.34, "least_direct_gap_at": "Γ", "band_gap_with_spin_orbit_eV": 5.28, "gap_type_with_spin_orbit": "indirect", "least_direct_gap_with_spin_orbit_eV": 5.32}, "ground_state": {"method": "r²SCAN", "program": "dft", "energy_above_hull_meV_per_atom": 53, "band_gap_eV": 4.12, "band_gap_with_spin_orbit_eV": 4.08, "magnetic_order": "none"}, "notes_on_the_results": {"on_the_method": {"known_error": "In our tests on 35 oxides of early transition metals to which it gave over 4 eV, HSE06's gap was always wider than the measured one, mostly an edge of absorption, by 1.0 eV on average."}}, "run_times": {"this_property": ["HSE06 single point with band energies, 2 runs (14 atoms): 11 s (18 k-points, bands at 1 k-point) and 21 s (30 k-points, bands at 6 k-points) on 16 vCPUs (Intel Xeon).", "HSE06+SOC single point with band energies (14 atoms, 18 k-points, bands at 1 k-point): 28 s on 16 vCPUs (AMD EPYC).", "Together these used 16 vCPU-minutes."]}}